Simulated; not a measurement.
{"title": "Diffusion of Au through IrSi, by Ir vacancies", "series": ["Au in silicides, on a metal's site", "Guests in IrSi, on the Ir site"], "method": "Plane-wave PAW DFT in our DFT code, in a neutral periodic cell of the ideal crystal, of fixed size, at 0 K, with no zero-point energy or spin–orbit coupling. The learned potential PET-OMat-S 1.0 proposed starting structures, and gives none of the values. r²SCAN relaxed them with quicker settings: a 2×2×2 k-mesh, a smearing of 0.2 eV, coarser grids, larger cores for a host's late metals, and plane waves that fade out around 390 eV. r²SCAN's energies are single points at those structures, on a 6×6×5 mesh (interpolated from a coarser one) with that cutoff at 570 eV and a search for lower electronic and magnetic states, and are extrapolated from a smearing of 0.1 eV to none. PBEsol, RPBE and optB86b-vdW gave single points on the coarse mesh, with spin only where r²SCAN has moments and with those structures stretched to each one's own lattice, and take r²SCAN's correction for the mesh.", "search": "The potential found 12 forms and tried 51 paths between them. r²SCAN then made 15 relaxations, screened the saddles that could matter by single points, and made 18 climbing-image elastic bands, from bent starts. No saddle's vibrations were calculated. The search allows one vacancy, within 5.1 Å of the guest, and at most one host atom on a wrong site, so it leaves out clusters of vacancies. This is diffusion through the perfect lattice, while in a real film grain boundaries are often much faster.", "definitions": "The migration barrier is the highest saddle of the lowest path found on which the guest can travel without end, over the defect's lowest form. The pair has to travel as a whole, so the vacancy must also get round the guest, or leave it and come back. A binding energy is positive where the two attract. The activation energies are the highest saddle over the lone guest on its site, with and without the cost of making the vacancy, and hold at low temperature while few guests are paired. But where a vacancy costs less than the binding energy, most guests on these sites are paired in equilibrium, so the one with equilibrium vacancies counts from the pair, and equals the migration barrier. Clusters aren't allowed for. A guest that prefers another sort of site has to pay that difference too. A removed host atom goes to a reservoir at either of two limits. Each is where the host meets that pure element (face-centred cubic Ir; diamond-cubic Si) or, if that comes first, where the other element's vacancies cost nothing. Each method has its own limits, which are named as in r²SCAN. These are outer bounds, which ignore antisites, the host's other compounds and any that the guest would form. A relaxation volume is by how much the defect would swell the crystal at a fixed shape (which the bulk modulus also assumes), and directions are on the conventional cell's three axes.", "known_errors": "Against measurements, the main method's activation energies with equilibrium vacancies, taken at a pure element's chemical potential or midway between the two and not at these records' narrower limits, were 51% off on average (2.25 eV, and at worst 101% too high, for Mo in MoSi₂) for 10 cases in TiC, ZrC, NbC, NiAl, MoSi₂, TiSi₂, CoSi₂ and TiN, and 9 were too high. That misses our mark for the values. The other functionals erred alike. The cell's size and the search's limits explain a part. The rest, which wasn't tested, is probably that real samples are off stoichiometry, and diffuse by clusters of defects or along boundaries. So diffusion in a real film may be many decades faster. The barrier wasn't checked apart from the other terms. In tests, a final mesh 1.6 times as dense moved 9 barriers by 0.01 eV on average (0.4% of their size, and 0.03 eV at most), and 21 vacancies' formation energies by 0.03 eV on average (1.4% of their size, and 0.13 eV at most). Cells of twice the size moved 14 barriers by 0.09 eV on average (3.0% of their size, and 0.39 eV at most), and 12 vacancies' formation energies by 0.07 eV on average (2.3% of their size, and 0.29 eV at most). VASP in our DFT code's place moved 7 barriers by 0.01 eV on average (0.3% of their size, and 0.02 eV at most), and 4 vacancies' formation energies by 0.01 eV on average (0.3% of their size, and 0.02 eV at most). The search can miss a lower path or form. Of 53 routes that a test searched again, twice as hard and with other potentials, 4 ended with a saddle or a resting form over 0.1 eV lower, and 2 with one that much higher, by up to 23% of the barrier. Binding energies are less sure in proportion. The denser mesh moved 7 of them by 0.03 eV on average (9% of their size, and 0.06 eV at most), and the larger cells moved 10 by 0.04 eV (10%, and 0.14 eV at most).", "doubts": ["Some of these results are doubtful; see the notes after them."], "host": {"name": "IrSi", "structure": "MnP type", "space_group": "Pnma (62)", "r²SCAN lattice constants, Å": [5.54, 3.259, 6.265], "r²SCAN bulk modulus, GPa": 242, "supercell": "96 sites, at least 11.61 Å from their images", "formation energy, eV per atom": {"r²SCAN": -0.73, "PBEsol": -0.73, "RPBE": -0.66, "optB86b-vdW": -0.65}, "r²SCAN mean Bader charges, e": {"Ir": -1.32, "Si": 1.32}, "r²SCAN chemical potentials, in eV from the pure elements'": {"Ir-rich": {"Ir": 0.0, "Si": -1.46}, "Si-rich": {"Ir": -1.46, "Si": 0.0}}}, "values": {"migration barrier, eV": {"r²SCAN": 3.2, "PBEsol": 3.22, "RPBE": 2.83, "optB86b-vdW": 2.86}, "vacancy's formation energy, eV": {"against pure Ir": {"r²SCAN": 1.83, "PBEsol": 1.8, "RPBE": 1.65, "optB86b-vdW": 1.65}, "Ir-rich": {"r²SCAN": 1.83, "PBEsol": 1.8, "RPBE": 1.65, "optB86b-vdW": 1.65}, "Si-rich": {"r²SCAN": 0.37, "PBEsol": 0.34, "RPBE": 0.32, "optB86b-vdW": 0.36}}, "activation energy with equilibrium vacancies, eV": {"Ir-rich": {"r²SCAN": 4.97, "PBEsol": 4.96, "RPBE": 4.44, "optB86b-vdW": 4.47}, "Si-rich": {"r²SCAN": 3.51, "PBEsol": 3.51, "RPBE": 3.11, "optB86b-vdW": 3.18}}, "binding energy of the lowest pair, eV": {"r²SCAN": 0.06, "PBEsol": 0.05, "RPBE": 0.04, "optB86b-vdW": 0.04}, "activation energy at a fixed concentration of vacancies, eV": {"r²SCAN": 3.14, "PBEsol": 3.16, "RPBE": 2.8, "optB86b-vdW": 2.82}, "r²SCAN binding energy of a pair 4.5 Å apart, eV": 0.01, "the path's highest hop that moves the guest": {"in which": "the guest moves 3.08 Å", "its top over the lowest pair, eV": {"r²SCAN": 2.81, "PBEsol": 2.77, "RPBE": 2.51, "optB86b-vdW": 2.64}}, "directions": "That barrier is for travel along [0 1 0] or any equivalent. A vacancy that goes further than 5.1 Å from the guest wasn't tried, and might open more directions at that barrier.", "migration barrier within the (0 0 1) plane or any equivalent (an upper bound), eV": {"r²SCAN": 3.38, "PBEsol": 3.43, "RPBE": 3.01, "optB86b-vdW": 3.06}, "migration barrier in all three dimensions (an upper bound), eV": {"r²SCAN": 3.39, "PBEsol": 3.44, "RPBE": 3.03, "optB86b-vdW": 3.06}, "agreement": "r²SCAN, PBEsol, RPBE and optB86b-vdW put the migration barrier from 2.83 to 3.22 eV, a spread of 12% of r²SCAN's value."}, "rates": {"about": "Each is log₁₀ of a rate in s⁻¹, as ν exp(−E/kT) with that functional's energy. ν is 3.3 THz, the frequency in a sine-shaped well of the limiting hop's r²SCAN height, length and mass. That leaves out the entropy and the number of equivalent hops, which can add two or more decades, and an error of 0.1 eV is 0.75 decades at 400 °C.", "one pair's passages over the highest saddle": {"100 °C": {"r²SCAN": -30.6, "PBEsol": -30.9, "RPBE": -25.8, "optB86b-vdW": -26.1}, "400 °C": {"r²SCAN": -11.4, "PBEsol": -11.6, "RPBE": -8.7, "optB86b-vdW": -8.9}, "800 °C": {"r²SCAN": -2.5, "PBEsol": -2.6, "RPBE": -0.8, "optB86b-vdW": -0.9}}}, "the lowest form, in r²SCAN": {"form": "The guest is on a site of Ir, 0.05 Å from its centre. Empty site: Ir (4.3 Å from the guest).", "guest's nearest atoms' distances, Å": {"Si": [2.5, 2.53, 2.55, 2.64, 2.64, 2.64], "Ir": [2.79, 2.79, 2.95, 3.04]}, "guest's Bader charge, e": -0.7, "guest's Bader volume, Å³": 18.5, "guest's moment, μB": 0.0, "relaxation volume, Å³": 0.2, "atoms around the guest (x y z from it, Å)": "Si -1.01 -1.72 1.50; Si -1.83 -0.03 -1.75; Si -1.12 1.79 1.43; Si 1.84 1.68 -0.86; Si 1.09 0.04 2.41; Si 1.83 -1.70 -0.87; Ir -2.72 0.01 0.61; Ir 2.72 -0.02 0.59; Ir 0.04 1.56 -2.51; Ir 0.02 -1.70 -2.52; Ir 0.03 -3.33 0.05; Ir -0.05 3.35 0.03"}, "the highest saddle, in r²SCAN": {"on a hop in which": "an atom of Ir moves 2.64 Å", "guest's nearest atoms' distances, Å": {"Si": [2.52, 2.54, 2.55, 2.55, 2.6, 2.67], "Ir": [2.76, 2.84, 2.96, 3.0, 3.26]}, "guest's Bader charge, e": -0.75, "guest's Bader volume, Å³": 18.7, "guest's moment, μB": 0.0, "relaxation volume, Å³": 1.5, "atoms around the guest (x y z from it, Å)": "Si -1.08 1.71 1.50; Si -0.77 -1.90 1.49; Si -1.85 -0.01 -1.75; Si 1.82 -1.56 -0.88; Si 1.13 0.14 2.33; Si 1.84 1.72 -0.90; Ir -2.69 -0.11 0.60; Ir 2.78 0.10 0.59; Ir 0.03 -1.54 -2.53; Ir 0.01 1.65 -2.50; Ir 0.03 3.26 0.08"}, "path": {"about": "Energies here are r²SCAN's with the quicker settings, over form A, which is the lowest with the final ones. These hops can be repeated without end, and each round advances the guest by 3.26 Å along [0 1 0] on average.", "forms": {"A": {"energy, eV": 0.0, "form": "The guest is on a site of Ir, 0.05 Å from its centre. Empty site: Ir (4.3 Å from the guest)."}, "B": {"energy, eV": 0.27, "form": "The guest is on a site of Ir, 0.11 Å from its centre. Empty site: Ir (3.2 Å from the guest)."}, "C": {"energy, eV": 0.04, "form": "The guest is on a site of Ir, 0.08 Å from its centre. Empty site: Ir (4.4 Å from the guest)."}, "D": {"energy, eV": 0.0, "form": "The guest is on a site of Ir, 0.07 Å from its centre. Empty site: Ir (4.5 Å from the guest)."}, "E": {"energy, eV": 0.16, "form": "The guest is on a site of Ir, 0.04 Å from its centre. Empty site: Ir (4.0 Å from the guest)."}, "F": {"energy, eV": 0.04, "form": "The guest is on a site of Ir, 0.09 Å from its centre. Empty site: Ir (4.5 Å from the guest)."}, "G": {"energy, eV": 0.06, "form": "The guest is on a site of Ir, 0.21 Å from its centre. Empty site: Ir (2.6 Å from the guest)."}}, "hops": [{"from": "A", "to": "B", "in which": "an atom of Ir moves 2.65 Å", "top, eV": 3.04}, {"from": "B", "to": "C", "in which": "an atom of Ir moves 2.64 Å", "top, eV": 3.16}, {"from": "C", "to": "D", "in which": "an atom of Ir moves 2.89 Å", "top, eV": 3.11}, {"from": "D", "to": "E", "in which": "an atom of Ir moves 2.64 Å", "top, eV": 2.85}, {"from": "E", "to": "F", "in which": "an atom of Ir moves 2.66 Å", "top, eV": 3.02}, {"from": "F", "to": "G", "in which": "an atom of Ir moves 2.96 Å", "top, eV": 3.11}, {"from": "G", "to": "F", "in which": "an atom of Ir moves 2.96 Å", "top, eV": 3.11}, {"from": "F", "to": "E", "in which": "an atom of Ir moves 2.66 Å", "top, eV": 3.02}, {"from": "E", "to": "D", "in which": "an atom of Ir moves 2.64 Å", "top, eV": 2.85}, {"from": "D", "to": "C", "in which": "an atom of Ir moves 2.89 Å", "top, eV": 3.11}, {"from": "C", "to": "B", "in which": "an atom of Ir moves 2.64 Å", "top, eV": 3.16}, {"from": "B", "to": "B", "in which": "the guest moves 3.08 Å", "top, eV": 2.8}, {"from": "B", "to": "A", "in which": "an atom of Ir moves 2.65 Å", "top, eV": 3.04}]}, "notes_on_the_results": {"doubts": ["A host atom's hop limits the path, and atoms can take wrong sites well under its top. Cycles with two host atoms on wrong sites weren't tried, so the barrier is an upper bound."]}, "run_times": ["r²SCAN relaxation of the perfect supercell, in our DFT code (96 atoms): 40 s on 16 vCPUs (AMD EPYC).", "r²SCAN single points at the full cutoff, on the fine mesh with a search for lower electronic states, and on the coarse mesh, in our DFT code, 11 runs (95 to 96 atoms): 30 to 39 s each on one H100.", "single points in PBEsol, RPBE, optB86b-vdW, in our DFT code, 4 runs (95 to 96 atoms): 10 to 53 s each on one H100.", "relaxations of a reference crystal or molecule in each functional, in our DFT code, 8 runs (1 to 8 atoms): 8 to 105 s each on 8 vCPUs (AMD EPYC, Intel Xeon).", "a search for forms and paths with the learned potential PET-OMat-S 1.0, which only proposes structures (95 atoms): 477 s on 8 vCPUs (Intel Xeon).", "a stretch of the search for the lowest path, which is many r²SCAN relaxations and elastic bands, in our DFT code (95 atoms): 313 s on one H100.", "a search for single sites' forms with the learned potential PET-OMat-S 1.0, which only proposes structures, 2 runs (95 to 96 atoms): 81 to 237 s each on 4 vCPUs (AMD EPYC, Intel Xeon).", "r²SCAN relaxations of one site, in our DFT code, 2 runs (95 to 96 atoms): 34 to 61 s each on 8 vCPUs (AMD EPYC)."]}